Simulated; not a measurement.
{"formula": "Rh3PdSn2", "space_group": "Pmc2_1", "property": "relaxed structure and formation energy", "method": {"name": "r²SCAN", "program": "dft", "known_error": "On alloys and other crystals with few anions or none in our tests, it missed measured formation enthalpies by 0.05 eV per atom and volumes by 1.5% on average. Its competing phases and elements may have used any of our builds. Put on one zero, their energies agreed within 0.13 meV per atom in nine of ten, but about one magnetic run in fifty ended in another state."}, "notes": ["A learned potential took the relaxation's first steps, and DFT finished it. No distortion of lower symmetry was looked for, except any that an order of spins or orbitals brings, so the crystal may be unstable against one.", "The values with spin–orbit coupling rest on a further run, with no atom moved. All the others leave it out.", "The hull is built from a list of measured and predicted phases of these elements, in the same method. Most of those were relaxed by a learned potential and then loosely by DFT, which in a few left the potential's cell as it was.", "In our tests the cohesive energies of 22 transition metals missed by 0.4 eV per atom on average, and a compound carries its elements' errors in proportion.", "The states at the Fermi level are averaged over about 0.1 eV.", "A label such as Rh1 counts that element's sites, in the structure's order.", "The formation energy is relative to fcc Rh, fcc Pd (ferromagnetic in r²SCAN, unlike the real metal; the moments lower that metal by about 10 meV per Pd atom) and grey Sn.", "Our list of phases has no other structure of this formula, so none was compared.", "r²SCAN puts grey tin, the reference for Sn, about 0.1 eV per atom too far below white tin, the metal (against the real difference in Mehl et al., arXiv:2010.07168). So a metal's formation energy can be about 0.1 eV too high for each Sn atom, as our fit to measured intermetallics also finds, with a wide scatter. That changes its energy above the hull only where elemental Sn is a competing phase."], "structure": {"cell": {"a": 4.297, "b": 8.004, "c": 5.571}, "sites": [["Rh", "2a", 0, 0.0277, 0], ["Rh", "2a", 0, 0.3202, 0.3592], ["Rh", "2b", 0.5, 0.1804, 0.7101], ["Pd", "2b", 0.5, 0.4733, 0.0726], ["Sn", "2a", 0, 0.3458, 0.8368], ["Sn", "2b", 0.5, 0.1463, 0.2367]], "relaxed_in": "r²SCAN", "before_relaxation": {"source": "a calculated one from the Alexandria database", "space_group": "Pmc2_1", "cell": {"a": 4.347, "b": 8.07, "c": 5.615}, "sites": [["Rh", "2a", 0, 0.0268, 0], ["Rh", "2a", 0, 0.3202, 0.3547], ["Rh", "2b", 0.5, 0.1803, 0.7105], ["Pd", "2b", 0.5, 0.4742, 0.0688], ["Sn", "2a", 0, 0.3457, 0.8338], ["Sn", "2b", 0.5, 0.1467, 0.2353]]}}, "values": {"formation_energy_eV_per_atom": -0.418, "energy_above_hull_meV_per_atom": 0, "cohesive_energy_eV_per_atom": 4.91, "band_gap_eV": 0.0, "states_at_fermi_level_per_eV_per_atom": 0.5, "unenhanced_sommerfeld_coefficient_mJ_per_K2_per_mol_of_atoms": 1.17, "density_g_per_cm3": 11.31, "volume_Å3_per_atom": 15.97, "magnetic_order": "none", "formation_energy_with_spin_orbit_eV_per_atom": -0.414, "band_gap_with_spin_orbit_eV": 0.0, "states_at_fermi_level_with_spin_orbit_per_eV_per_atom": 0.5, "dimensions_of_bonding": 3, "is_polar": true, "nearest_neighbours_Å": {"Rh–Sn": 2.62, "Pd–Sn": 2.72}, "neighbours": {"Rh1": "5 Sn (2 at 2.69, 1 at 2.70 and 2 at 2.95 Å) and 8 Rh at 2.82 to 3.08 Å", "Rh2": "5 Sn at 2.65 to 2.92 Å, 4 Rh (1 at 2.89, 1 at 3.08 and 2 at 3.11 Å) and 4 Pd (2 at 2.94 and 2 at 2.96 Å)", "Rh3": "5 Sn (3 at 2.62, 1 at 2.65 and 1 at 2.95 Å), 2 Pd at 2.88 and 3.09 Å and 6 Rh (2 at 2.95, 2 at 2.96 and 2 at 3.11 Å)", "Pd": "5 Sn (2 at 2.72, 1 at 2.77 and 2 at 2.98 Å), 2 Pd at 2.82 Å and 6 Rh at 2.88 to 3.09 Å", "Sn1": "6 Rh at 2.62 to 2.92 Å and 4 Pd (2 at 2.72 and 2 at 2.98 Å)", "Sn2": "9 Rh at 2.62 to 2.95 Å and 1 Pd at 2.77 Å"}, "shortest_distances_of_other_pairs_Å": {"Sn–Sn": 3.48}, "lowest_mixture_of_other_formulas": [{"formula": "Rh2Sn", "space_group": "Pnma", "share_of_atoms": 0.5, "formation_energy_eV_per_atom": -0.373, "structure_is_from": "the Materials Project"}, {"formula": "RhPdSn", "space_group": "Pnma", "share_of_atoms": 0.5, "formation_energy_eV_per_atom": -0.463, "structure_is_from": "OQMD"}], "energy_above_that_mixture_meV_per_atom": 0}, "notes_on_the_results": {"notes": ["The relaxed crystal is itself among the listed phases, one from Alexandria.", "No lower state came from starting with parallel or opposed spins."]}, "run_times": {"relaxation_and_ground_state": ["The learned potential PET-MAD, first guess at the structure, which DFT may not use (12 atoms): 13 s on 4 vCPUs (AMD EPYC).", "r²SCAN single point, 8 runs (12 atoms): from 22 s (48 k-points, spin-polarised) to 56 s (180 k-points, spin-polarised, light settings) on 4 vCPUs (AMD EPYC), summing to 6.0 min.", "r²SCAN single point, 4 runs (12 atoms): from 13 s (180 k-points, spin-polarised, light settings) to 17 s (490 k-points) on 16 vCPUs (AMD EPYC), summing to 61 s.", "r²SCAN relaxation (12 atoms, 210 k-points, 5 steps): 16 s on 16 vCPUs (AMD EPYC).", "r²SCAN single point with band energies (12 atoms, 240 k-points, bands at 212 k-points): 29 s on 16 vCPUs (AMD EPYC).", "r²SCAN single point with density of states (12 atoms, 108 k-points, 864-point k-mesh for the density of states): 18 s on 16 vCPUs (AMD EPYC).", "r²SCAN+SOC single point with density of states (12 atoms, 108 k-points, 864-point k-mesh for the density of states): 50 s on 16 vCPUs (AMD EPYC).", "Together these used 71 vCPU-minutes."]}}